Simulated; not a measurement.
{"formula": "Cr2IrN", "space_group": "R3m", "property": "magnetic ground state among collinear orders", "method": {"name": "r²SCAN", "program": "dft", "known_error": "On metals of V to Ni other than oxides and halides in our tests, it told rightly whether a magnet has a net moment or is an antiferromagnet in 82 of 96, made strong magnets' net moments 14% too large on average, and gave moments to 13 of 22 that have no magnetic order. Its competing phases and elements may have used any of our builds. Put on one zero, their energies agreed within 0.13 meV per atom in nine of ten, but about one magnetic run in fifty ended in another state."}, "notes": ["The moments are spins alone, and a site's is that within a sphere whose radius is about 0.4 of its atom's shortest bond.", "A label such as Cr1 counts that element's sites, in the structure's order.", "The values with spin–orbit coupling rest on a further run, with no atom moved and the spins started along c. All the others leave it out.", "Plain r²SCAN's moments in the antiferromagnetic metals that we tested were about right where the measured ones are large, but 1 to 2 μB too high where those are about 2 μB or less. Plain r²SCAN also gives moments, small or large, to many metals that have no magnetic order."], "caution": "Some of these results are doubtful; see the notes after them.", "values": {"magnetic_order": "antiferromagnetic", "kind_of_order_is_decided_in_this_method": true, "net_moment_μB_per_formula_unit": 0.0, "site_moments_μB": {"Cr1": [2.22, -2.22], "Cr2": [1.83, -1.83], "Ir": [0.06, -0.06]}, "with_spin_orbit": {"sizes_of_spin_moments_μB": {"Cr": {"from": 1.83, "to": 2.21}}}, "without_it_on_the_same_k_points": {"sizes_of_spin_moments_μB": {"Cr": {"from": 1.83, "to": 2.22}}}, "list_of_orders": [{"order": "the ground state's order (spins opposed in 2/3 of the Cr1–Cr1 pairs at 2.77 Å, 1/3 of the Cr1–Cr2 pairs at 2.92 Å, 2/3 at 4.02 Å and all at 4.27 Å)", "energy_meV_per_magnetic_atom": -205}, {"order": "spins opposed in 2/3 of the Cr1–Cr1 pairs at 2.77 Å, 1/3 of the Cr1–Cr2 pairs at 2.92 Å, all at 4.02 Å and all at 4.27 Å", "energy_meV_per_magnetic_atom": -200}, {"order": "spins opposed in 2/3 of the Cr1–Cr1 pairs at 2.77 Å, 1/3 of the Cr1–Cr2 pairs at 2.92 Å, all at 4.02 Å and none at 4.27 Å", "energy_meV_per_magnetic_atom": -159}, {"order": "parallel spins (0.5 to 2.2 μB on Cr)", "energy_meV_per_magnetic_atom": 0}]}, "structure": {"cell": {"a": 2.767, "c": 20.135}, "sites": [["Cr", "3a", 0, 0, 0], ["Cr", "3a", 0, 0, 0.2121], ["Ir", "3a", 0, 0, 0.4405], ["N", "3a", 0, 0, 0.6048]], "relaxed_in": "r²SCAN", "starting_structure": "a calculated one from the Alexandria database"}, "ground_state": {"method": "r²SCAN", "program": "dft", "energy_above_hull_meV_per_atom": 110}, "notes_on_the_results": {"notes": ["By their coarse meshes of k-points, the list's energies can be several meV off.", "Spins are opposed in 2/3 of the Cr1–Cr1 pairs at 2.77 Å and in 2/3 of the Cr2–Cr2 pairs at 2.77 Å. The pairs that N bridges at over 140° are Cr–N–Cr at 4.02 Å (179°), 2/3 opposed.", "This is the lowest state found from 27 collinear starts. The list's distances and energies, per Cr, are from rougher runs with fewer k-points, on one structure close to the final one. With the two compared states relaxed and with the full k-points, this state lies 198 meV per Cr below parallel spins. The list leaves out further states, from −153 up.", "In its magnetic order, a distortion strains the crystal by up to 0.6% and shifts atoms by up to 0.08 Å, which is averaged out in the structure that is given. Before that averaging, Cr1 has 3 N (1 at 2.01, 1 at 2.02 and 1 at 2.06 Å)."]}}